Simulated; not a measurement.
{"formula": "Ru(HF2)F3", "space_group": "C2/c", "property": "electric field gradients and quadrupole couplings", "method": {"name": "r²SCAN+rVV10", "program": "dft", "known_error": "In our tests on 74 crystals, none a known magnet or with a U, 83 quadrupole couplings lay typically 10% from the measured ones, but small ones can be far off, and in four salts with nearly degenerate d orbitals Fe's Mössbauer splittings were mostly 1.6 to 3 times too large."}, "notes": ["The gradients are for atoms at rest. Vzz is the tensor's principal value of largest size. A coupling is the size of eQVzz/h, for the isotope's tabulated quadrupole moment Q (Stone, IAEA, INDC(NDS)-0833, 2021). A site's number counts its element's sites in the structure's order.", "The gradients are those of the magnetic state, whose order, uneven filling of the orbitals or slight distortion can give a site a gradient or an asymmetry that the structure's symmetry forbids. Where it makes a site's atoms differ, the largest is given. An NQR line leaves out the hyperfine field of that order, which would split it.", "Our tests had no ²H.", "The remaining notes are on the crystal's structure and ground state.", "Without a U, the gap in r²SCAN+rVV10 of a compound with moments on an open d shell can be several times too narrow.", "r²SCAN+rVV10 can choose the wrong magnetic order, or give one to a crystal that really has none."], "caution": "Some of these results are doubtful; see the notes after them.", "values": {"sites": {"Ru": {"Vzz_1e21_V_per_m2": 3.21, "asymmetry": 0.91, "isotope": "101Ru", "quadrupole_coupling_size_MHz": 35.7, "highest_NQR_line_MHz": 9.57}, "H": {"Vzz_1e21_V_per_m2": 0.86, "asymmetry": 0.33, "Vzz_axis": "towards a neighbouring F", "isotope": "2H", "quadrupole_coupling_size_MHz": 0.06, "highest_NQR_line_MHz": 0.05}, "F1": {"Vzz_1e21_V_per_m2": 16.1, "asymmetry": 0.46}, "F2": {"Vzz_1e21_V_per_m2": 13.1, "asymmetry": 0.92}, "F3": {"Vzz_1e21_V_per_m2": 10.9, "asymmetry": 0.05}}}, "structure": {"cell": {"a": 9.107, "b": 5.659, "c": 7.218, "beta": 118.06}, "sites": [["Ru", "4a", 0, 0, 0], ["H", "4e", 0, 0.3307, 0.25], ["F", "4e", 0, 0.8533, 0.25], ["F", "8f", 0.0544, 0.3136, 0.4273], ["F", "8f", 0.2223, 0.0685, 0.1568]], "relaxed_in": "r²SCAN+rVV10", "starting_structure": "a calculated one from the Alexandria database"}, "ground_state": {"method": "r²SCAN+rVV10", "program": "dft", "energy_above_hull_meV_per_atom": 17, "magnetic_order": "antiferromagnetic"}, "notes_on_the_results": {"notes": ["Where the asymmetry is near 1, Vzz's sign and axis say little.", "The remaining notes are on the crystal's structure and ground state.", "The ground state leaves out spin–orbit coupling, which is strong on Ru, and can change or remove the moments, and with them the order and any gap."]}, "run_times": {"this_property": ["r²SCAN+rVV10 single point with electric field gradients (28 atoms, 120 k-points, spin-polarised): 37 s on 16 vCPUs (Intel Xeon)."]}}